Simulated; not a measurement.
{"subject": "Diffusion of Mg along the Σ5 (310)[001] symmetric tilt boundary of Ir (fcc)", "series": ["Solutes and the host's own atoms diffusing along the Σ5 (310)[001] symmetric tilt boundary of Ir (fcc), in which the moving element changes", "Diffusion of Mg along grain boundaries of Ir (fcc), in which the boundary changes", "Diffusion of Mg along the Σ5 (310)[001] symmetric tilt boundary of metals, in which the host changes"], "method": "Plane-wave PAW r²SCAN, at a cutoff of 570 eV, with no spin–orbit coupling, zero-point energy, tunnelling or entropy. The periodic cell has 176 sites and one defect, 9.8 Å from its images. Its size is fixed, as are the atoms at its second boundary, 13.8 Å away. The perfect crystal's cell has 108 sites, and meshes that are about as dense. A learned potential proposed the defect's forms and the hops between them, some of several atoms at once, within about 4.5 Å of the boundary. An optimiser of ours then relaxed on r²SCAN's forces the forms that might be lowest, and the forms and saddles of the lowest routes, aiming at 0.03 eV/Å, on 4 k-points and with a Gaussian smearing of 0.25 eV. Those runs had no spin. It passed by those of the host's hops that the potential, corrected by the case's DFT results, put about 0.3 eV or more under their route's top. Hops in which atoms pass from site to site in a ring round the cell were left out. Each relaxed hop was traced from end to end, in steps that move no atom by more than about 1 Å, so a short one may have no points but its ends and its top. No frequencies were calculated. Each energy is a single point on 23 k-points, with a search for lower electronic states, extrapolated from a smearing of 0.15 eV. There the program solves a few k-points and interpolates to the rest, and the search's trials take a coarser mesh. The other methods are such single points on r²SCAN's deciding structures, on 23 k-points, scaled to their own volume of Ir: PBEsol (330 eV, lengths × 0.9959) and RPBE (330 eV, lengths × 1.011). Lengths, charges and moments are r²SCAN's. A route is a chain of hops that carries Mg on without end, at least partly along the named direction, and its migration barrier is its highest point over that defect's lowest form. A guest and its vacancy or extra atom travel together, within about half the cell's width, so routes on which they part are left out. Each activation energy counts from the lowest state in its own cell, so where the boundary binds the mover it can have a higher one than the crystal and still carry more. An activation energy adds the cost of forming that defect from the lowest state of Mg in the same cell, with the host's atoms taken from or given to the perfect crystal.", "known_errors": "In random cases without a gap, a second search, twice as hard and on another potential, changed the easiest direction's value by 0.03 eV on average (2% of the mean value), and by over 0.1 eV in 4 of 32, and the other direction's by 0.02 eV on average (1% of the mean value), and by over 0.1 eV in 3 of 32. In tests, mostly of metals' grain boundaries, a new search in a cell of about twice the area changed the easiest direction's value by 0.15 eV on average (8% of the mean value), and by over 0.1 eV in 7 of 12, and the other direction's by 0.13 eV on average (6% of the mean value), and by over 0.1 eV in 3 of 11. One ordered boundary or interface at 0 K isn't a real one, which is more disordered and has many routes.", "lab_check": "This sort missed its lab check, of activation energies in metals. Differences between guests in one metal were off by 0.41 eV, or 148% of their measured size. Differences between metals' self-diffusion were off by 0.50 eV, or 54% of their measured size. Most guests' measurements are of the triple product, which includes segregation, and were compared with the route's top over the guest in the perfect crystal. The median of three of our higher-energy boundaries stood for a polycrystal. Each was taken in its easiest direction, though a real polycrystal needs the harder ones too.", "clean_boundary": {"method": "r²SCAN", "crystal": "fcc", "sigma": 5, "disorientation_deg": 36.87, "energy_J_m2": 1.66, "excess_volume_A": 0.41, "work_of_separation_J_m2": 5.01, "roomiest_hole_radius_A": 2.13, "roomiest_hole_radius_in_the_bulk_A": 1.92, "repeat_in_coincidence_cells": 1, "found_by": "A search of 1,660 trials on interatomic potentials, ranked by the learned PET-MAD, varied the grains' slide, the boundary's number of atoms and its repeat, at the crystal's composition. r²SCAN relaxed the lowest candidates, and this is the lowest of those that ended soundly, or the simplest that ties with it."}, "doubts": ["Some of these results are doubtful; see the notes after them."], "in_the_perfect_crystal": [{"defect": "Mg on a site", "searched": {"PET-MAD": {"starts": 5, "forms": 1}, "r²SCAN": {"forms": 1}}, "forms": [{"form": "A", "Mg": {"neighbours_A": {"Ir": [2.73, 2.73, 2.73, 2.73, 2.73, 2.73, 2.73, 2.73, 2.73, 2.73, 2.73, 2.73]}, "next_atom_beyond_those_A": 3.82, "Voronoi_volume_A3": 14.4, "from_the_nearest_Ir_site_A": 0.0, "Bader_charge_e": 1.64}, "over_the_lowest_form_eV": {"r²SCAN": 0.0}}], "lowest_form_over_the_lowest_state_of_Mg_here_eV": {"r²SCAN": 0.0, "PBEsol": 0.0, "RPBE": 0.0}}, {"defect": "Mg in place of Ir, with one Ir vacancy", "searched": {"PET-MAD": {"starts": 20, "forms": 5, "paths": 14}, "r²SCAN": {"forms": 4, "paths": 2, "further_tops_looked_at": 1}}, "forms": [{"form": "A", "Mg": {"neighbours_A": {"Ir": [2.72, 2.72, 2.72, 2.72, 2.73, 2.73, 2.75, 2.75, 2.75, 2.75, 2.75, 2.79]}, "next_atom_beyond_those_A": 3.79, "Voronoi_volume_A3": 14.5, "from_the_nearest_Ir_site_A": 0.04, "Bader_charge_e": 1.65}, "emptiest_Ir_site_before_it_was_emptied": {"neighbours_A": {"Ir": [2.72, 2.72, 2.72, 2.72, 2.72, 2.72, 2.72, 2.72, 2.72, 2.72, 2.72, 2.72]}, "next_atom_beyond_those_A": 3.84, "Voronoi_volume_A3": 14.2}, "nearest_atom_to_that_site_now_A": 2.64, "Mg_to_that_A": 5.39, "over_the_lowest_form_eV": {"r²SCAN": 0.0}}, {"form": "B", "Mg": {"neighbours_A": {"Ir": [2.73, 2.73, 2.73, 2.73, 2.73, 2.73, 2.73, 2.73, 2.73, 2.73, 2.73, 2.73]}, "next_atom_beyond_those_A": 3.82, "Voronoi_volume_A3": 14.4, "from_the_nearest_Ir_site_A": 0.01, "Bader_charge_e": 1.64}, "emptiest_Ir_site_before_it_was_emptied": {"neighbours_A": {"Ir": [2.72, 2.72, 2.72, 2.72, 2.72, 2.72, 2.72, 2.72, 2.72, 2.72, 2.72, 2.72]}, "next_atom_beyond_those_A": 3.84, "Voronoi_volume_A3": 14.2}, "nearest_atom_to_that_site_now_A": 2.67, "Mg_to_that_A": 7.19, "over_the_lowest_form_eV": {"r²SCAN": 0.03}}, {"form": "C", "Mg": {"neighbours_A": {"Ir": [2.72, 2.72, 2.73, 2.73, 2.73, 2.73, 2.73, 2.73, 2.73, 2.73, 2.75, 2.75]}, "next_atom_beyond_those_A": 3.82, "Voronoi_volume_A3": 14.4, "from_the_nearest_Ir_site_A": 0.01, "Bader_charge_e": 1.64}, "emptiest_Ir_site_before_it_was_emptied": {"neighbours_A": {"Ir": [2.72, 2.72, 2.72, 2.72, 2.72, 2.72, 2.72, 2.72, 2.72, 2.72, 2.72, 2.72]}, "next_atom_beyond_those_A": 3.84, "Voronoi_volume_A3": 14.2}, "nearest_atom_to_that_site_now_A": 2.67, "Mg_to_that_A": 4.7, "over_the_lowest_form_eV": {"r²SCAN": 0.13}}, {"form": "D", "Mg": {"neighbours_A": {"Ir": [2.68, 2.68, 2.68, 2.68, 2.72, 2.72, 2.8, 2.8, 2.8, 2.8, 2.87]}, "next_atom_beyond_those_A": 3.67, "Voronoi_volume_A3": 16.0, "from_the_nearest_Ir_site_A": 0.16, "Bader_charge_e": 1.64}, "emptiest_Ir_site_before_it_was_emptied": {"neighbours_A": {"Ir": [2.72, 2.72, 2.72, 2.72, 2.72, 2.72, 2.72, 2.72, 2.72, 2.72, 2.72, 2.72]}, "next_atom_beyond_those_A": 3.84, "Voronoi_volume_A3": 14.2}, "nearest_atom_to_that_site_now_A": 2.56, "Mg_to_that_A": 2.56, "over_the_lowest_form_eV": {"r²SCAN": 0.13}}], "lowest_form_over_the_lowest_state_of_Mg_here_eV": {"r²SCAN": 1.59, "PBEsol": 1.84, "RPBE": 1.51}, "main_hops": [{"hop": 1, "between_forms": ["D", "D"], "atoms_that_move_A": [["Mg", 2.4]], "Mg_at_the_top": {"neighbours_A": {"Ir": [2.48, 2.48, 2.48, 2.48]}, "next_atom_beyond_those_A": 2.98, "Voronoi_volume_A3": 17.9, "Bader_charge_e": 1.63}, "top_over_its_two_ends_eV": {"r²SCAN": [0.8, 0.8]}, "top_over_the_lowest_form_eV": {"r²SCAN": 0.93}}, {"hop": 2, "between_forms": ["D", "C"], "atoms_that_move_A": [["Ir", 2.63]], "Ir_at_the_top": {"neighbours_A": {"Ir": [2.47, 2.48, 2.49, 2.51, 2.85, 2.92, 2.94, 2.97]}, "next_atom_beyond_those_A": 3.45, "Voronoi_volume_A3": 17.7, "Bader_charge_e": 0.06}, "top_over_its_two_ends_eV": {"r²SCAN": [2.53, 2.53]}, "top_over_the_lowest_form_eV": {"r²SCAN": 2.66}}], "lowest_route_in_any_direction": {"hops_in_a_repeat": 7, "repeat_A": 2.72, "highest_hop": 2, "migration_barrier_eV": {"r²SCAN": 2.66, "PBEsol": 2.75, "RPBE": 2.46}}}, {"defect": "Mg as an interstitial, or on a site beside an interstitial Ir atom", "not_calculated": "The learned potential put this defect's forms, and any routes that it found, over 1 eV above another's."}], "at_the_boundary": [{"defect": "Mg on a site", "searched": {"PET-MAD": {"starts": 23, "forms": 7}, "r²SCAN": {"forms": 1}}, "forms": [{"form": "A", "Mg": {"height_A": 0.75, "neighbours_A": {"Ir": [2.75, 2.75, 2.75, 2.76, 2.88, 2.91, 2.92, 2.93, 2.93, 3.04, 3.1, 3.35, 3.36, 3.42]}, "next_atom_beyond_those_A": 3.67, "Voronoi_volume_A3": 17.6, "from_the_nearest_Ir_site_A": 0.36, "Bader_charge_e": 1.65}, "over_the_lowest_form_eV": {"r²SCAN": 0.0}}], "lowest_form_over_the_lowest_state_of_Mg_here_eV": {"r²SCAN": 0.0, "PBEsol": 0.0, "RPBE": 0.0}}, {"defect": "Mg in place of Ir, with one Ir vacancy", "searched": {"PET-MAD": {"starts": 169, "forms": 162, "paths": 452}, "r²SCAN": {"forms": 8, "paths": 3, "further_tops_looked_at": 3}}, "forms": [{"form": "A", "Mg": {"height_A": 0.73, "neighbours_A": {"Ir": [2.74, 2.75, 2.75, 2.76, 2.87, 2.93, 2.94, 2.95, 3.01, 3.07, 3.1, 3.29, 3.3, 3.35]}, "next_atom_beyond_those_A": 3.7, "Voronoi_volume_A3": 17.7, "from_the_nearest_Ir_site_A": 0.4, "Bader_charge_e": 1.65}, "emptiest_Ir_site_before_it_was_emptied": {"height_A": 4.19, "neighbours_A": {"Ir": [2.68, 2.7, 2.7, 2.7, 2.7, 2.7, 2.71, 2.72, 2.72, 2.73, 2.75, 2.75]}, "next_atom_beyond_those_A": 3.76, "Voronoi_volume_A3": 14.1}, "nearest_atom_to_that_site_now_A": 2.58, "Mg_to_that_A": 5.09, "over_the_lowest_form_eV": {"r²SCAN": 0.0}}, {"form": "B", "Mg": {"height_A": 0.75, "neighbours_A": {"Ir": [2.74, 2.74, 2.75, 2.75, 2.9, 2.91, 2.91, 2.93, 2.96, 3.04, 3.09, 3.34, 3.34, 3.4]}, "next_atom_beyond_those_A": 3.68, "Voronoi_volume_A3": 17.6, "from_the_nearest_Ir_site_A": 0.36, "Bader_charge_e": 1.65}, "emptiest_Ir_site_before_it_was_emptied": {"height_A": 4.19, "neighbours_A": {"Ir": [2.68, 2.7, 2.7, 2.7, 2.7, 2.7, 2.71, 2.72, 2.72, 2.73, 2.75, 2.75]}, "next_atom_beyond_those_A": 3.76, "Voronoi_volume_A3": 14.1}, "nearest_atom_to_that_site_now_A": 2.58, "Mg_to_that_A": 4.91, "over_the_lowest_form_eV": {"r²SCAN": 0.08}}, {"form": "C", "Mg": {"height_A": 0.73, "neighbours_A": {"Ir": [2.74, 2.74, 2.75, 2.75, 2.88, 2.91, 2.91, 2.93, 2.93, 3.04, 3.1, 3.34, 3.34, 3.41]}, "next_atom_beyond_those_A": 3.85, "Voronoi_volume_A3": 17.7, "from_the_nearest_Ir_site_A": 0.37, "Bader_charge_e": 1.65}, "emptiest_Ir_site_before_it_was_emptied": {"height_A": 1.09, "neighbours_A": {"Ir": [2.72, 2.72, 2.72, 2.74, 2.74, 2.74, 2.77, 2.77, 2.78, 2.78]}, "next_atom_beyond_those_A": 3.46, "Voronoi_volume_A3": 16.6}, "nearest_atom_to_that_site_now_A": 2.65, "Mg_to_that_A": 3.64, "over_the_lowest_form_eV": {"r²SCAN": 0.37}}, {"form": "D", "Mg": {"height_A": 0.82, "neighbours_A": {"Ir": [2.72, 2.75, 2.76, 2.84, 2.86, 2.86, 2.92, 2.93, 2.93, 3.11, 3.39]}, "next_atom_beyond_those_A": 3.47, "Voronoi_volume_A3": 18.5, "from_the_nearest_Ir_site_A": 0.27, "Bader_charge_e": 1.64}, "emptiest_Ir_site_before_it_was_emptied": {"height_A": 1.81, "neighbours_A": {"Ir": [2.5, 2.64, 2.65, 2.65, 2.67, 2.68, 2.71, 2.71, 2.74, 2.74]}, "next_atom_beyond_those_A": 3.69, "Voronoi_volume_A3": 14.9}, "nearest_atom_to_that_site_now_A": 2.34, "Mg_to_that_A": 2.78, "over_the_lowest_form_eV": {"r²SCAN": 0.39}}, {"form": "E", "Mg": {"height_A": 0.75, "neighbours_A": {"Ir": [2.73, 2.73, 2.76, 2.76, 2.83, 2.92, 2.92, 2.93, 2.93, 3.04, 3.08, 3.36, 3.37]}, "next_atom_beyond_those_A": 3.64, "Voronoi_volume_A3": 17.8, "from_the_nearest_Ir_site_A": 0.36, "Bader_charge_e": 1.65}, "emptiest_Ir_site_before_it_was_emptied": {"height_A": 1.09, "neighbours_A": {"Ir": [2.72, 2.72, 2.72, 2.74, 2.74, 2.74, 2.77, 2.77, 2.78, 2.78]}, "next_atom_beyond_those_A": 3.46, "Voronoi_volume_A3": 16.6}, "nearest_atom_to_that_site_now_A": 2.67, "Mg_to_that_A": 3.46, "over_the_lowest_form_eV": {"r²SCAN": 0.4}}, {"form": "F", "Mg": {"height_A": 1.77, "neighbours_A": {"Ir": [2.5, 2.62, 2.63, 2.68, 2.71, 2.74, 2.74, 2.79, 2.88]}, "next_atom_beyond_those_A": 3.55, "Voronoi_volume_A3": 17.3, "from_the_nearest_Ir_site_A": 0.16, "Bader_charge_e": 1.62}, "emptiest_Ir_site_before_it_was_emptied": {"height_A": 1.09, "neighbours_A": {"Ir": [2.72, 2.72, 2.72, 2.74, 2.74, 2.74, 2.77, 2.77, 2.78, 2.78]}, "next_atom_beyond_those_A": 3.46, "Voronoi_volume_A3": 16.6}, "nearest_atom_to_that_site_now_A": 2.58, "Mg_to_that_A": 2.58, "over_the_lowest_form_eV": {"r²SCAN": 1.06}}, {"form": "G", "Mg": {"height_A": 1.77, "neighbours_A": {"Ir": [2.48, 2.62, 2.64, 2.68, 2.68, 2.74, 2.81, 2.81, 3.1, 3.1]}, "next_atom_beyond_those_A": 3.69, "Voronoi_volume_A3": 16.7, "from_the_nearest_Ir_site_A": 0.13, "Bader_charge_e": 1.63}, "emptiest_Ir_site_before_it_was_emptied": {"height_A": 0.59, "neighbours_A": {"Ir": [2.5, 2.63, 2.63, 2.64, 2.66, 2.77, 2.77, 2.78, 2.78]}, "next_atom_beyond_those_A": 3.26, "Voronoi_volume_A3": 15.4}, "nearest_atom_to_that_site_now_A": 1.97, "Mg_to_that_A": 3.81, "host_atoms_well_off_their_sites": 2, "over_the_lowest_form_eV": {"r²SCAN": 1.52}}], "lowest_form_over_the_lowest_state_of_Mg_here_eV": {"r²SCAN": 1.22, "PBEsol": 1.5, "RPBE": 1.19}, "main_hops": [{"hop": 1, "between_forms": ["D", "F"], "atoms_that_move_A": [["Mg", 2.63]], "Mg_at_the_top": {"height_A": 1.46, "neighbours_A": {"Ir": [2.4, 2.47, 2.64, 2.71, 2.81, 3.03]}, "next_atom_beyond_those_A": 3.11, "Voronoi_volume_A3": 19.0, "Bader_charge_e": 1.62}, "top_over_its_two_ends_eV": {"r²SCAN": [0.93, 0.26]}, "top_over_the_lowest_form_eV": {"r²SCAN": 1.32}}, {"hop": 2, "between_forms": ["C", "E"], "atoms_that_move_A": [["Mg", 3.39]], "Mg_at_the_top": {"height_A": 0.47, "neighbours_A": {"Ir": [2.45, 2.45, 2.52, 2.52, 2.86, 2.9, 3.01]}, "next_atom_beyond_those_A": 3.43, "Voronoi_volume_A3": 19.8, "Bader_charge_e": 1.62}, "top_over_its_two_ends_eV": {"r²SCAN": [1.48, 1.45]}, "top_over_the_lowest_form_eV": {"r²SCAN": 1.85}}, {"hop": 3, "between_forms": ["G", "F"], "atoms_that_move_A": [["Ir", 1.95], ["Ir", 0.96]], "Ir_at_the_top": {"height_A": 0.56, "neighbours_A": {"Ir": [2.49, 2.56, 2.57, 2.67, 2.73, 2.81]}, "next_atom_beyond_those_A": 3.09, "Voronoi_volume_A3": 19.0, "Bader_charge_e": -0.04}, "top_over_its_two_ends_eV": {"r²SCAN": [0.49, 0.95]}, "top_over_the_lowest_form_eV": {"r²SCAN": 2.01}}], "lowest_route_along_[001]": {"hops_in_a_repeat": 8, "repeat_A": {"[001]": 3.85, "[1-30]": 0.0}, "highest_hop": 3, "migration_barrier_eV": {"r²SCAN": 2.01, "PBEsol": 2.01, "RPBE": 1.85}}, "lowest_route_along_[1-30]": {"hops_in_a_repeat": 14, "repeat_A": {"[001]": 0.0, "[1-30]": 6.08}, "highest_hop": 2, "migration_barrier_eV": {"r²SCAN": 1.85, "PBEsol": 1.93, "RPBE": 1.71}}}, {"defect": "Mg as an interstitial, or on a site beside an interstitial Ir atom", "searched": {"PET-MAD": {"starts": 143, "forms": 78, "paths": 1461}, "r²SCAN": {"forms": 15, "paths": 9, "further_tops_looked_at": 13}}, "forms": [{"form": "A", "Mg": {"height_A": 2.55, "neighbours_A": {"Ir": [2.76, 2.78, 2.78, 2.81, 2.81, 2.85, 2.85, 2.97, 3.01, 3.01, 3.09, 3.22, 3.22]}, "next_atom_beyond_those_A": 3.71, "Voronoi_volume_A3": 17.5, "from_the_nearest_Ir_site_A": 0.42, "Bader_charge_e": 1.66}, "Ir_atom_farthest_off_a_site": {"height_A": 1.17, "neighbours_A": {"Ir": [2.47, 2.53, 2.58, 2.61, 2.62, 2.75, 2.76, 2.78], "Mg": [2.81]}, "next_atom_beyond_those_A": 3.11, "Voronoi_volume_A3": 15.1, "from_the_nearest_Ir_site_A": 1.53}, "Mg_to_that_A": 2.81, "host_atoms_well_off_their_sites": 4, "over_the_lowest_form_eV": {"r²SCAN": 0.0}}, {"form": "B", "Mg": {"height_A": 0.61, "neighbours_A": {"Ir": [2.73, 2.74, 2.76, 2.77, 2.77, 2.89, 2.98, 2.98, 3.07, 3.09, 3.18, 3.2, 3.25, 3.35]}, "next_atom_beyond_those_A": 3.79, "Voronoi_volume_A3": 17.6, "from_the_nearest_Ir_site_A": 0.55, "Bader_charge_e": 1.66}, "Ir_atom_farthest_off_a_site": {"height_A": 0.84, "neighbours_A": {"Ir": [2.46, 2.47, 2.49, 2.51, 2.57, 2.61, 2.62, 2.75, 2.78, 2.9]}, "next_atom_beyond_those_A": 3.43, "Voronoi_volume_A3": 13.6, "from_the_nearest_Ir_site_A": 1.87}, "Mg_to_that_A": 4.44, "host_atoms_well_off_their_sites": 2, "over_the_lowest_form_eV": {"r²SCAN": 0.42}}, {"form": "C", "Mg": {"height_A": 0.85, "neighbours_A": {"Ir": [2.41, 2.41, 2.51, 2.56, 2.56, 2.57, 2.62, 2.72]}, "next_atom_beyond_those_A": 3.2, "Voronoi_volume_A3": 14.1, "from_the_nearest_Ir_site_A": 1.58, "Bader_charge_e": 1.6}, "host_atoms_well_off_their_sites": 1, "over_the_lowest_form_eV": {"r²SCAN": 0.51}}, {"form": "D", "Mg": {"height_A": 1.26, "neighbours_A": {"Ir": [2.5, 2.52, 2.57, 2.61, 2.66, 2.71, 2.88, 2.94, 2.95, 3.15]}, "next_atom_beyond_those_A": 3.51, "Voronoi_volume_A3": 15.8, "from_the_nearest_Ir_site_A": 1.5, "Bader_charge_e": 1.62}, "Ir_atom_farthest_off_a_site": {"height_A": 1.2, "neighbours_A": {"Ir": [2.46, 2.54, 2.55, 2.57, 2.64, 2.8, 2.8, 3.0, 3.16], "Mg": [2.71]}, "next_atom_beyond_those_A": 3.48, "Voronoi_volume_A3": 15.3, "from_the_nearest_Ir_site_A": 1.51}, "Mg_to_that_A": 2.71, "host_atoms_well_off_their_sites": 3, "over_the_lowest_form_eV": {"r²SCAN": 0.58}}, {"form": "E", "Mg": {"height_A": 1.62, "neighbours_A": {"Ir": [2.58, 2.63, 2.76, 2.76, 2.79, 2.79, 2.8, 2.81, 2.81, 2.85]}, "next_atom_beyond_those_A": 3.5, "Voronoi_volume_A3": 16.3, "from_the_nearest_Ir_site_A": 0.2, "Bader_charge_e": 1.64}, "Ir_atom_farthest_off_a_site": {"height_A": 1.24, "neighbours_A": {"Ir": [2.49, 2.52, 2.55, 2.57, 2.65, 2.67, 2.73, 2.82, 2.86]}, "next_atom_beyond_those_A": 3.21, "Voronoi_volume_A3": 15.2, "from_the_nearest_Ir_site_A": 1.49}, "Mg_to_that_A": 4.62, "host_atoms_well_off_their_sites": 4, "over_the_lowest_form_eV": {"r²SCAN": 0.8}}, {"form": "F", "Mg": {"height_A": 1.68, "neighbours_A": {"Ir": [2.48, 2.51, 2.57, 2.58, 2.6, 2.66, 2.78, 2.82, 2.85]}, "next_atom_beyond_those_A": 3.13, "Voronoi_volume_A3": 14.9, "from_the_nearest_Ir_site_A": 0.44, "Bader_charge_e": 1.62}, "Ir_atom_farthest_off_a_site": {"height_A": 0.27, "neighbours_A": {"Ir": [2.44, 2.54, 2.55, 2.58, 2.58, 2.62, 2.69, 2.81, 2.87, 2.87]}, "next_atom_beyond_those_A": 3.44, "Voronoi_volume_A3": 14.2, "from_the_nearest_Ir_site_A": 1.68}, "Mg_to_that_A": 4.22, "host_atoms_well_off_their_sites": 3, "over_the_lowest_form_eV": {"r²SCAN": 0.99}}], "lowest_form_over_the_lowest_state_of_Mg_here_eV": {"r²SCAN": 1.45, "PBEsol": 1.52, "RPBE": 1.32}, "main_hops": [{"hop": 1, "between_forms": ["D", "F"], "atoms_that_move_A": [["Ir", 1.38], ["Ir", 1.29], ["Mg", 1.2]], "Mg_at_the_top": {"height_A": 1.67, "neighbours_A": {"Ir": [2.48, 2.51, 2.57, 2.59, 2.6, 2.66, 2.78, 2.82, 2.88]}, "next_atom_beyond_those_A": 3.14, "Voronoi_volume_A3": 14.8, "Bader_charge_e": 1.62}, "top_over_its_two_ends_eV": {"r²SCAN": [0.64, 0.23]}, "top_over_the_lowest_form_eV": {"r²SCAN": 1.23}}, {"hop": 2, "between_forms": ["B", "C"], "atoms_that_move_A": [["Ir", 2.28], ["Ir", 2.17], ["Mg", 1.9], ["Ir", 1.48], ["Ir", 1.33]], "Mg_at_the_top": {"height_A": 0.45, "neighbours_A": {"Ir": [2.32, 2.43, 2.51, 2.51, 2.54, 2.54, 2.54]}, "next_atom_beyond_those_A": 2.84, "Voronoi_volume_A3": 13.0, "Bader_charge_e": 1.6}, "top_over_its_two_ends_eV": {"r²SCAN": [0.93, 0.83]}, "top_over_the_lowest_form_eV": {"r²SCAN": 1.35}}, {"hop": 3, "between_forms": ["E", "F"], "atoms_that_move_A": [["Ir", 1.43], ["Ir", 1.35], ["Ir", 1.27], ["Ir", 1.06]], "Ir_at_the_top": {"height_A": 1.53, "neighbours_A": {"Ir": [2.47, 2.49, 2.5, 2.51, 2.53, 2.65, 2.77, 3.01, 3.06, 3.11]}, "next_atom_beyond_those_A": 3.52, "Voronoi_volume_A3": 14.7, "Bader_charge_e": -0.0}, "top_over_its_two_ends_eV": {"r²SCAN": [0.62, 0.43]}, "top_over_the_lowest_form_eV": {"r²SCAN": 1.42}}], "lowest_route_along_[001]": {"hops_in_a_repeat": 6, "repeat_A": {"[001]": 3.84, "[1-30]": 0.0}, "highest_hop": 3, "migration_barrier_eV": {"r²SCAN": 1.42, "PBEsol": 1.42, "RPBE": 1.35}}, "lowest_route_along_[1-30]": {"hops_in_a_repeat": 14, "repeat_A": {"[001]": 0.0, "[1-30]": 6.08}, "highest_hop": 2, "migration_barrier_eV": {"r²SCAN": 1.35, "PBEsol": 1.32, "RPBE": 1.39}}}], "result": {"in the perfect crystal": {"carried_in_r²SCAN_by": "Mg in place of Ir, with one Ir vacancy", "activation_energy_eV": {"r²SCAN": 4.26, "PBEsol": 4.59, "RPBE": 3.97}}, "along [001]": {"carried_in_r²SCAN_by": "Mg as an interstitial, or on a site beside an interstitial Ir atom", "activation_energy_eV": {"r²SCAN": 2.87, "PBEsol": 2.94, "RPBE": 2.67}}, "along [1-30]": {"carried_in_r²SCAN_by": "Mg as an interstitial, or on a site beside an interstitial Ir atom", "activation_energy_eV": {"r²SCAN": 2.79, "PBEsol": 2.83, "RPBE": 2.71}}, "segregation_energy_eV_negative_if_bound": {"r²SCAN": -0.62, "PBEsol": -0.71, "RPBE": -0.66}, "easiest_top_over_the_lowest_state_in_the_perfect_crystal_eV": {"r²SCAN": 2.17, "PBEsol": 2.12, "RPBE": 2.01}, "easiest_direction_less_the_perfect_crystal_eV": {"r²SCAN": -1.47, "PBEsol": -1.76, "RPBE": -1.3}, "agreement": "The methods agree on the sign. In r²SCAN, PBEsol and RPBE the activation energy is lower along the boundary. They span 0.46 eV, or 26% of the largest.", "with_the_segregation_energy_counted": {"about": "That difference plus the segregation energy is the change in the activation energy of the flux of Mg, while it's dilute and in equilibrium with the perfect crystal. A strongly bound one soon fills its sites, and then gains less.", "easiest_direction_less_the_perfect_crystal_eV": {"r²SCAN": -2.08, "PBEsol": -2.47, "RPBE": -1.96}, "agreement": "The methods agree on the sign. In r²SCAN, PBEsol and RPBE that flux has a lower activation energy along the boundary. They span 0.51 eV, or 21% of the largest."}, "log10_rates": {"about": "The common logarithm of (kT/h) exp(−E/kT), per second, with that activation energy as E. The prefactor is assumed, and entropies and correlation are left out, so it may be off by a few powers of ten.", "at_100_C": {"easiest direction": {"r²SCAN": -24.8, "PBEsol": -25.3, "RPBE": -23.2, "spread": 2.1}, "perfect crystal": {"r²SCAN": -44.6, "PBEsol": -49.1, "RPBE": -40.7, "spread": 8.4}}, "at_400_C": {"easiest direction": {"r²SCAN": -7.7, "PBEsol": -8.0, "RPBE": -6.8, "spread": 1.2}, "perfect crystal": {"r²SCAN": -18.7, "PBEsol": -21.2, "RPBE": -16.6, "spread": 4.6}}}}, "structures": {"of": "Mg as an interstitial, or on a site beside an interstitial Ir atom, at the boundary, relaxed in r²SCAN", "cell_A": [[7.69, 6.0794, 0.0], [-7.69, 6.0794, 0.0], [0.0, 0.0, 27.5599]], "boundary_at_z_A": 13.78, "symbols": "Ir Ir Ir Ir Ir Ir Ir Ir Ir Ir Ir Ir Ir Ir Ir Ir Ir Ir Ir Ir Ir Ir Ir Ir Ir Ir Ir Ir Ir Ir Ir Ir Ir Ir Ir Ir Ir Ir Ir Ir Ir Ir Ir Ir Ir Ir Ir Ir Ir Ir Ir Ir Ir Ir Ir Ir Ir Ir Ir Ir Ir Ir Ir Ir Ir Ir Ir Ir Ir Ir Ir Ir Ir Ir Ir Ir Ir Ir Ir Ir Ir Ir Ir Ir Ir Ir Ir Ir Ir Ir Ir Ir Ir Ir Ir Ir Ir Ir Ir Ir Ir Ir Ir Ir Ir Ir Ir Ir Ir Ir Ir Ir Ir Ir Ir Ir Ir Ir Ir Ir Ir Ir Ir Ir Ir Ir Ir Ir Ir Ir Ir Ir Ir Ir Ir Ir Ir Ir Ir Ir Ir Ir Ir Ir Ir Ir Ir Ir Ir Ir Ir Ir Ir Ir Ir Ir Ir Ir Ir Ir Ir Ir Ir Ir Ir Ir Ir Ir Ir Ir Ir Ir Ir Ir Ir Ir Mg", "lowest_form_A": [[-0.96, 8.61, 0.59], [-2.88, 6.67, 1.09], [-0.96, 10.94, 1.81], [-0.96, 7.9, 25.75], [-2.88, 9.71, 26.47], [-0.96, 11.64, 26.97], [2.88, 2.53, 0.59], [0.96, 0.59, 1.09], [2.88, 4.87, 1.81], [2.88, 1.83, 25.75], [0.96, 3.63, 26.47], [2.88, 5.57, 26.97], [2.88, 8.61, 0.59], [0.96, 6.67, 1.09], [2.88, 10.94, 1.81], [2.88, 7.9, 25.75], [0.96, 9.71, 26.47], [2.88, 11.64, 26.97], [6.73, 8.61, 0.59], [4.81, 6.67, 1.09], [6.73, 10.94, 1.81], [6.73, 7.9, 25.75], [4.81, 9.71, 26.47], [6.73, 11.64, 26.97], [-2.88, 9.1, 2.3], [-0.96, 7.3, 2.9], [-2.89, 11.53, 3.53], [-0.96, 9.71, 4.18], [-2.88, 7.9, 4.73], [-0.98, 12.16, 5.34], [-2.89, 10.33, 5.95], [-0.95, 8.48, 6.59], [-2.88, 6.69, 7.14], [-0.97, 10.93, 7.75], [-2.89, 9.11, 8.37], [-0.94, 7.29, 9.05], [-2.92, 11.55, 9.53], [-2.83, 7.85, 10.84], [-0.97, 6.03, 11.45], [-2.94, 10.27, 11.92], [-0.95, 7.88, 13.82], [-2.99, 6.46, 13.18], [-2.94, 9.67, 14.38], [-0.96, 11.58, 14.9], [-2.9, 7.3, 15.58], [-1.03, 9.14, 16.18], [-2.88, 10.94, 16.75], [-0.97, 6.69, 17.36], [-2.91, 8.51, 18.01], [-0.97, 10.33, 18.59], [-2.9, 6.08, 19.18], [-0.97, 7.89, 19.78], [-2.88, 9.74, 20.41], [-0.96, 11.54, 21.0], [-2.88, 7.3, 21.6], [-0.96, 9.11, 22.22], [-2.88, 10.94, 22.82], [-0.96, 6.68, 23.38], [-2.88, 8.49, 24.03], [-0.96, 10.34, 24.66], [-2.88, 12.14, 25.25], [0.96, 3.02, 2.3], [2.88, 1.22, 2.9], [0.96, 5.45, 3.52], [2.88, 3.63, 4.16], [0.96, 1.82, 4.74], [2.88, 6.07, 5.34], [0.96, 4.25, 5.95], [2.89, 2.42, 6.55], [0.96, 0.63, 7.17], [2.87, 4.85, 7.77], [0.96, 3.03, 8.37], [2.9, 1.2, 8.95], [0.96, 5.49, 9.6], [2.89, 3.62, 10.17], [0.96, 1.74, 10.79], [2.9, 0.07, 11.31], [0.96, 4.13, 11.87], [2.89, 2.4, 12.64], [0.96, 0.34, 13.12], [0.96, 3.55, 14.34], [2.89, 5.44, 14.93], [0.96, 1.21, 15.56], [2.87, 3.03, 16.13], [0.96, 4.83, 16.73], [2.88, 0.61, 17.36], [0.96, 2.42, 17.97], [2.88, 4.25, 18.56], [0.96, 0.0, 19.2], [2.88, 1.82, 19.79], [0.96, 3.66, 20.4], [2.88, 5.45, 20.97], [0.96, 1.23, 21.62], [2.88, 3.03, 22.22], [0.96, 4.86, 22.82], [2.88, 0.6, 23.4], [0.96, 2.41, 24.04], [2.88, 4.26, 24.66], [0.96, 6.06, 25.25], [0.96, 9.1, 2.31], [2.88, 7.3, 2.9], [0.96, 11.52, 3.54], [2.88, 9.71, 4.18], [0.96, 7.9, 4.74], [2.9, 12.16, 5.34], [0.96, 10.33, 5.96], [2.87, 8.48, 6.59], [0.96, 6.69, 7.18], [2.89, 10.92, 7.75], [0.96, 9.12, 8.43], [2.85, 7.29, 9.05], [0.96, 11.52, 9.53], [2.92, 9.75, 10.13], [-0.42, 10.14, 12.61], [2.88, 6.03, 11.45], [2.34, 10.14, 12.62], [2.87, 7.88, 13.81], [0.96, 6.23, 13.24], [0.96, 9.65, 14.61], [2.88, 11.58, 14.9], [0.96, 7.26, 15.61], [2.94, 9.14, 16.18], [0.96, 10.95, 16.8], [2.89, 6.69, 17.36], [0.96, 8.52, 18.01], [2.88, 10.33, 18.59], [0.96, 6.08, 19.16], [2.89, 7.89, 19.78], [0.96, 9.74, 20.41], [2.88, 11.54, 21.0], [0.96, 7.29, 21.6], [2.88, 9.11, 22.22], [0.96, 10.94, 22.82], [2.88, 6.67, 23.38], [0.96, 8.49, 24.03], [2.89, 10.34, 24.66], [0.96, 12.14, 25.26], [4.81, 9.1, 2.3], [6.73, 7.3, 2.9], [4.81, 11.53, 3.53], [6.73, 9.71, 4.16], [4.8, 7.9, 4.73], [6.73, 12.15, 5.34], [4.81, 10.33, 5.95], [6.72, 8.5, 6.55], [4.8, 6.69, 7.14], [6.74, 10.93, 7.77], [4.8, 9.11, 8.37], [6.7, 7.29, 8.95], [4.84, 11.55, 9.53], [6.72, 9.7, 10.17], [4.75, 7.85, 10.84], [6.71, 6.15, 11.31], [4.86, 10.28, 11.92], [6.72, 8.48, 12.64], [4.91, 6.46, 13.18], [4.86, 9.67, 14.38], [6.71, 11.52, 14.93], [4.82, 7.3, 15.58], [6.74, 9.11, 16.13], [4.8, 10.94, 16.75], [6.73, 6.69, 17.36], [4.83, 8.51, 18.01], [6.73, 10.33, 18.56], [4.82, 6.08, 19.18], [6.73, 7.9, 19.79], [4.8, 9.74, 20.41], [6.73, 11.53, 20.97], [4.8, 7.3, 21.6], [6.73, 9.11, 22.22], [4.8, 10.94, 22.82], [6.73, 6.68, 23.4], [4.81, 8.49, 24.03], [6.73, 10.34, 24.66], [4.81, 12.14, 25.26], [-1.0, 9.75, 10.13], [0.96, 8.12, 11.23]], "top_of_the_easiest_route_A": [[-0.96, 8.61, 0.59], [-2.88, 6.67, 1.09], [-0.96, 10.94, 1.81], [-0.96, 7.9, 25.75], [-2.88, 9.71, 26.47], [-0.96, 11.64, 26.97], [2.88, 2.53, 0.59], [0.96, 0.59, 1.09], [2.88, 4.87, 1.81], [2.88, 1.83, 25.75], [0.96, 3.63, 26.47], [2.88, 5.57, 26.97], [2.88, 8.61, 0.59], [0.96, 6.67, 1.09], [2.88, 10.94, 1.81], [2.88, 7.9, 25.75], [0.96, 9.71, 26.47], [2.88, 11.64, 26.97], [6.73, 8.61, 0.59], [4.81, 6.67, 1.09], [6.73, 10.94, 1.81], [6.73, 7.9, 25.75], [4.81, 9.71, 26.47], [6.73, 11.64, 26.97], [-2.88, 9.11, 2.3], [-0.96, 7.32, 2.91], [-2.88, 11.55, 3.53], [-0.96, 9.74, 4.18], [-2.88, 7.93, 4.74], [-0.96, 12.18, 5.35], [-2.89, 10.37, 5.97], [-0.96, 8.54, 6.59], [-2.88, 6.75, 7.15], [-0.97, 10.98, 7.78], [-2.89, 9.17, 8.4], [-0.95, 7.35, 9.0], [-2.9, 11.62, 9.6], [-2.9, 7.94, 10.82], [-0.98, 6.18, 11.39], [-2.88, 10.36, 11.97], [-0.97, 8.56, 12.64], [-2.88, 6.65, 13.19], [-2.86, 9.52, 14.38], [-0.94, 11.47, 14.91], [-2.89, 7.2, 15.62], [-0.97, 9.06, 16.14], [-2.89, 10.85, 16.71], [-1.0, 6.62, 17.39], [-2.89, 8.45, 18.0], [-0.97, 10.27, 18.56], [-2.9, 6.02, 19.18], [-0.96, 7.85, 19.78], [-2.88, 9.69, 20.4], [-0.97, 11.49, 20.97], [-2.89, 7.26, 21.6], [-0.96, 9.08, 22.22], [-2.88, 10.92, 22.82], [-0.96, 6.65, 23.38], [-2.88, 8.47, 24.03], [-0.96, 10.33, 24.66], [-2.88, 12.13, 25.25], [0.96, 3.03, 2.3], [2.88, 1.24, 2.9], [0.96, 5.47, 3.53], [2.88, 3.66, 4.18], [0.96, 1.85, 4.74], [2.88, 6.1, 5.35], [0.96, 4.29, 5.96], [2.88, 2.46, 6.58], [0.95, 0.67, 7.15], [2.88, 4.9, 7.79], [0.96, 3.09, 8.4], [2.88, 1.27, 9.0], [0.97, 5.54, 9.6], [2.88, 3.72, 10.24], [0.96, 1.86, 10.82], [2.88, 0.09, 11.44], [0.95, 4.28, 11.97], [2.88, 2.49, 12.66], [0.95, 0.58, 13.19], [0.94, 3.44, 14.38], [2.88, 5.18, 14.86], [0.96, 1.12, 15.63], [2.88, 2.92, 16.15], [0.96, 4.77, 16.71], [2.88, 0.54, 17.35], [0.97, 2.37, 18.0], [2.88, 4.2, 18.55], [0.97, -0.06, 19.18], [2.88, 1.77, 19.78], [0.96, 3.61, 20.4], [2.88, 5.41, 20.97], [0.96, 1.18, 21.6], [2.88, 3.0, 22.22], [0.96, 4.84, 22.82], [2.88, 0.57, 23.39], [0.96, 2.39, 24.03], [2.88, 4.25, 24.65], [0.96, 6.05, 25.25], [0.96, 9.11, 2.31], [2.88, 7.31, 2.91], [0.96, 11.55, 3.53], [2.88, 9.74, 4.18], [0.96, 7.93, 4.75], [2.88, 12.19, 5.33], [0.96, 10.37, 5.96], [2.88, 8.53, 6.59], [0.96, 6.74, 7.17], [2.88, 11.0, 7.74], [0.96, 9.17, 8.4], [2.88, 7.33, 9.04], [0.96, 11.62, 9.55], [2.88, 9.84, 10.12], [1.01, 7.97, 10.89], [2.88, 6.13, 11.48], [2.88, 9.14, 12.56], [0.84, 10.44, 11.95], [0.78, 6.54, 13.2], [0.93, 9.58, 14.37], [2.88, 11.49, 14.82], [0.83, 7.2, 15.64], [2.88, 9.14, 16.19], [0.96, 10.86, 16.72], [2.88, 6.64, 17.32], [0.96, 8.46, 17.99], [2.88, 10.28, 18.6], [0.96, 6.02, 19.15], [2.88, 7.84, 19.78], [0.96, 9.69, 20.41], [2.88, 11.5, 20.99], [0.96, 7.26, 21.6], [2.88, 9.08, 22.21], [0.96, 10.92, 22.82], [2.88, 6.65, 23.38], [0.96, 8.47, 24.02], [2.88, 10.33, 24.65], [0.96, 12.13, 25.25], [4.81, 9.11, 2.31], [6.73, 7.32, 2.91], [4.81, 11.55, 3.53], [6.73, 9.74, 4.18], [4.8, 7.93, 4.75], [6.73, 12.18, 5.35], [4.81, 10.37, 5.96], [6.72, 8.54, 6.59], [4.8, 6.74, 7.17], [6.73, 10.98, 7.78], [4.8, 9.17, 8.4], [6.71, 7.35, 9.0], [4.8, 11.62, 9.54], [6.74, 9.79, 10.21], [4.75, 7.97, 10.89], [6.74, 6.19, 11.39], [4.92, 10.44, 11.95], [6.73, 8.56, 12.64], [4.98, 6.54, 13.2], [4.84, 9.58, 14.37], [6.71, 11.47, 14.91], [4.93, 7.2, 15.64], [6.73, 9.05, 16.14], [4.8, 10.86, 16.72], [6.76, 6.62, 17.39], [4.8, 8.46, 18.0], [6.73, 10.27, 18.56], [4.8, 6.03, 19.15], [6.73, 7.85, 19.78], [4.81, 9.69, 20.41], [6.73, 11.49, 20.97], [4.8, 7.26, 21.6], [6.73, 9.08, 22.22], [4.81, 10.92, 22.82], [6.73, 6.65, 23.38], [4.81, 8.47, 24.02], [6.73, 10.33, 24.66], [4.81, 12.13, 25.25], [-0.98, 9.79, 10.21], [2.88, 7.53, 14.23]]}, "notes_on_the_results": {"doubts": ["For Mg as an interstitial, or on a site beside an interstitial Ir atom, at the boundary: its highest hop along [1-30] moves 5 atoms at once, by 9.2 Å in all, in a cell only 9.8 Å wide, so its barrier may depend on that width."]}, "run_times": ["search for forms and paths on the learned potential PET-MAD, 19 runs (107 to 177 atoms): 2 to 2,163 s each on 8 vCPUs (AMD EPYC, Intel Xeon).", "search for forms and paths on the learned potential PET-MAD, 3 runs (175 to 177 atoms): 91 to 11,330 s each on 16 vCPUs (AMD EPYC, Intel Xeon).", "force constants on the learned potential PET-MAD, from which DFT's optimiser starts, 15 runs (175 to 177 atoms): 58 to 228 s each on 8 vCPUs (AMD EPYC, Intel Xeon).", "r²SCAN relaxations of forms, paths and saddles in the DFT code, 18 runs (175 to 177 atoms): 18 to 217 s each on one H100.", "r²SCAN single point, with a search for lower electronic states, in the DFT code, 27 runs (107 to 177 atoms): 41 to 79 s each on one H100.", "PBEsol stresses of the perfect crystal, for its lattice, in the DFT code (1 atoms): 5 s on 16 vCPUs (AMD EPYC).", "PBEsol single point, with a search for lower electronic states, in the DFT code, 7 runs (175 to 177 atoms): 27 to 35 s each on one H100.", "RPBE stresses of the perfect crystal, for its lattice, in the DFT code (1 atoms): 5 s on 16 vCPUs (AMD EPYC).", "RPBE single point, with a search for lower electronic states, in the DFT code, 7 runs (175 to 177 atoms): 28 to 35 s each on one H100.", "r²SCAN single point, with a search for lower electronic states, in the DFT code, 2 runs (108 to 176 atoms): 49 to 62 s each on one H200.", "PBEsol single point, with a search for lower electronic states, in the DFT code (176 atoms): 26 s on one H200.", "RPBE single point, with a search for lower electronic states, in the DFT code (176 atoms): 26 s on one H200.", "r²SCAN relaxations of forms, paths and saddles in the DFT code, 6 runs (107 to 108 atoms): 341 to 806 s each on 8 vCPUs (AMD EPYC, AMD EPYC 9755, Intel Xeon).", "PBEsol single point, with a search for lower electronic states, in the DFT code, 5 runs (107 to 108 atoms): 218 to 272 s each on 8 vCPUs (AMD EPYC, AMD EPYC 9755).", "RPBE single point, with a search for lower electronic states, in the DFT code, 5 runs (107 to 108 atoms): 241 to 415 s each on 8 vCPUs (AMD EPYC, AMD EPYC 9755)."]}